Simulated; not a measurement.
{"formula": "MgZnSi", "space_group": "F-43m", "property": "orbital make-up of the electronic states", "method": {"name": "r²SCAN, with Löwdin's projections of the states", "program": "our DFT code", "known_error": "In our tests on 61 crystals, our DFT code and VASP agreed within 0.05 eV on a centre and 1 point on a share nine times in ten, but another choice of orbitals often changes a share by 10 to 60% of itself, and typically moves a centre by 0.1 eV, or by 0.3 for an early metal's d and 0.7 for a metal's p."}, "notes": ["Our DFT code projects the states on free atoms' orbitals, made orthogonal by Löwdin's method, and our own script averages over energy, so counts and shares are approximate.", "A shell's centre is the mean energy of the middle 80% of its filled states, over all its element's atoms, and its marks are the means around their 10% and 90% points. Its count includes its share of the bonds, so a formally empty shell has one too.", "In our tests against measurement (in arXiv:1505.05245 and arXiv:2007.11150), r²SCAN put the d states of Zn and Cd 1.6 to 3.2 eV too high.", "Energies are from the Fermi level, and states are counted down to −17 eV. A shell may have gaps between its marks, so its centre is a mean and needn't be a level. Weight in a distant band can pull a mark far out, and the centre too.", "Densities of states are of both spins, and are converged to about 5%, except beside narrow peaks and in dips. Those at the Fermi level are averaged over about 0.1 eV, so beside a steep edge they take in its tail."], "caution": "Some of these results are doubtful; see the notes after them.", "values": {"filled_shells": {"Zn 3d": {"electrons_per_atom": 10.0, "centre_eV": -7.86, "lower_mark_eV": -8.0, "upper_mark_eV": -7.6}, "Si 3p": {"electrons_per_atom": 4.4, "centre_eV": -3.09, "lower_mark_eV": -6.1, "upper_mark_eV": -1.1}}, "states_at_the_fermi_level_per_eV_per_atom": 0.088, "mean_states_per_eV_per_atom_in_ranges_from_the_fermi_level": {"−1.5 to 0 eV": 0.21, "−0.3 to 0 eV": 0.079, "0 to 0.3 eV": 0.074, "0 to 1.5 eV": 0.23}, "shares_at_the_fermi_level_percent": {"Si 3p": 51, "Zn 3d": 2, "the rest": 47}, "states_at_the_fermi_level_per_eV_per_atom_of_its_element": {"Zn 3d": 0.006, "Si 3p": 0.13}}, "structure": {"cell": {"a": 6.061}, "sites": [["Mg", "4a", 0, 0, 0], ["Zn", "4b", 0.5, 0.5, 0.5], ["Si", "4c", 0.25, 0.25, 0.25]], "relaxed_in": "r²SCAN", "starting_structure": "a calculated one from the Alexandria database"}, "ground_state": {"method": "r²SCAN", "program": "our DFT code", "energy_above_hull_meV_per_atom": 80, "magnetic_order": "none"}, "notes_on_the_results": {"notes": ["Within 1.5 eV of the Fermi level the density of states, per eV and atom and averaged over about 0.1 eV, is highest (0.57) at the upper end of that range. Within 1.5 eV of the Fermi level it is lowest (0.069) at +0.10 eV.", "The rest of the states lies in shells that aren't named, such as most elements' outer s, or in no orbital, as between the atoms. At the Fermi level it is so large that the named shells are a poor description. Most metals' empty p shells aren't projected on, so their neighbours' counts and shares take in part of that weight."]}, "run_times": {"this_property": ["Our DFT code, r²SCAN single point with density of states (3 atoms, 10×10×10 k-mesh, 19×19×19 k-mesh for the density of states): 16 s on 4 vCPUs (Intel Xeon)."]}}